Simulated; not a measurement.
{"formula": "MgGa2S4", "space_group": "I-4", "property": "relaxed structure and formation energy", "method": {"name": "r²SCAN", "program": "dft", "known_error": "On compounds other than oxides and halides in our tests, it missed measured formation enthalpies by 0.06 eV per atom and volumes by 1.6% on average. Its competing phases and elements may have used any of our builds. Put on one zero, their energies agreed within 0.13 meV per atom in nine of ten, but about one magnetic run in fifty ended in another state."}, "notes": ["A learned potential took the relaxation's first steps, and DFT finished it. No distortion of lower symmetry was looked for, except any that an order of spins or orbitals brings, so the crystal may be unstable against one.", "The hull is built from a list of measured and predicted phases of these elements, in the same method. Most of those were relaxed by a learned potential and then loosely by DFT, which in a few left the potential's cell as it was.", "A label such as Ga1 counts that element's sites, in the structure's order.", "The formation energy is relative to hcp Mg, α-Ga and orthorhombic S₈.", "The gap in r²SCAN is typically 20 to 30% too narrow, by our tests."], "caution": "Some of these results are doubtful; see the notes after them.", "structure": {"cell": {"a": 5.519, "c": 10.216}, "sites": [["Mg", "2a", 0, 0, 0], ["Ga", "2b", 0, 0, 0.5], ["Ga", "2c", 0, 0.5, 0.25], ["S", "8g", 0.2345, 0.239, 0.3682]], "relaxed_in": "r²SCAN", "before_relaxation": {"source": "a calculated one from the Alexandria database", "space_group": "I-4", "cell": {"a": 5.559, "c": 10.317}, "sites": [["Mg", "2a", 0, 0, 0], ["Ga", "2b", 0, 0, 0.5], ["Ga", "2c", 0, 0.5, 0.25], ["S", "8g", 0.2357, 0.2386, 0.3679]]}}, "values": {"formation_energy_eV_per_atom": -1.077, "energy_above_hull_meV_per_atom": 6, "cohesive_energy_eV_per_atom": 3.82, "band_gap_eV": 3.36, "gap_is_direct": true, "least_direct_gap_eV": 3.36, "density_g_per_cm3": 3.12, "volume_Å3_per_atom": 22.22, "magnetic_order": "none", "dimensions_of_bonding": 3, "is_polar": false, "nearest_neighbours_Å": {"Ga–S": 2.28, "Mg–S": 2.46}, "neighbours": {"Mg": "4 S at 2.46 Å [MgS₄ tetrahedron, angles 107 to 114°]", "Ga1": "4 S at 2.29 Å [GaS₄ tetrahedron]", "Ga2": "4 S at 2.28 Å [GaS₄ tetrahedron, angles 106 to 116°]", "S": "2 Ga at 2.28 and 2.29 Å and 1 Mg at 2.46 Å"}, "shortest_distances_of_other_pairs_Å": {"Mg–Ga": 3.76, "Ga–Ga": 3.76}, "lowest_mixture_of_other_formulas": [{"formula": "Mg2Ga2S5", "space_group": "P-3m1", "share_of_atoms": 0.643, "formation_energy_eV_per_atom": -1.207, "structure_is_from": "the Materials Project"}, {"formula": "Ga2S3", "space_group": "Cc", "share_of_atoms": 0.357, "formation_energy_eV_per_atom": -0.813, "structure_is_from": "the Materials Project"}], "energy_above_that_mixture_meV_per_atom": -11}, "measured": ["Measured on MgGa2S4 (C2/c): volume 20.81 Å³/atom (diffraction)."], "notes_on_the_results": {"notes": ["Through its 4 S, Mg shares corners with 8 Ga. Through its 4 S, each Ga shares corners with 4 Mg and 4 Ga (Ga–S–Ga 111°).", "The crystal lies 6 meV per atom above another structure of this formula, one from the Materials Project in space group C2/c. That structure has a formation energy of −1.083 eV per atom and 21.1 Å³ per atom, and is listed with 42 atoms in its primitive cell. On its own mesh of k-points, that structure's gap is 2.6 eV in r²SCAN. The Materials Project or the COD lists a sample in that space group.", "The relaxed crystal is itself among the listed phases, one built by analogy with a form of ZnGa₂S₄.", "No moments survive from a start with parallel spins.", "The band gap is direct, at Γ."]}, "run_times": {"relaxation_and_ground_state": ["The learned potential PET-MAD, first guess at the structure, which DFT may not use (7 atoms): 11 s on 4 vCPUs (Intel Xeon).", "r²SCAN single point, 2 runs (7 atoms): 10 s (4×4×4 k-mesh, spin-polarised) and 12 s (245 k-points) on 4 vCPUs (AMD EPYC).", "r²SCAN relaxation (7 atoms, 4×4×4 k-mesh, 4 steps): 8 s on 4 vCPUs (AMD EPYC).", "r²SCAN single point with band energies, 2 runs (7 atoms, 4×4×4 k-mesh): 6 s (bands at 3 k-points) and 12 s (bands at 80 k-points) on 4 vCPUs (AMD EPYC).", "Together these used 3.9 vCPU-minutes."]}}